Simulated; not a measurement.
{"subject": "Segregation of Sb in place of Si to the coincidence interface of Si-terminated CoSi2(111) with bcc Ta(110)", "series": ["Guests in place of Si at the coincidence interface of Si-terminated CoSi2(111) with bcc Ta(110), in which the guest changes", "Sb in place of Si at the interfaces of CoSi2 (fluorite), in which the other material or the faces that meet changes"], "method": "Plane-wave PAW r²SCAN, at a cutoff of 510 eV, with no spin–orbit coupling, zero-point energy or entropy. The periodic cell has 184 sites and one guest for every 1.22 nm² of the interface, 9.9 Å from its images. Its size is fixed, and its second interface, whose atoms are held, is 12.5 Å away across the CoSi2. The learned potential PET-MAD proposed forms at the interface from 65 starts. r²SCAN relaxed 7 of those forms, mostly the likeliest to be lowest. The perfect crystal, in a cell of 96 sites, was searched likewise. Throughout, the perfect crystal included, the guest replaces one Si atom. It may prefer another sort of site, which isn't compared here. A guest beside a vacancy wasn't tried, and a large one may lie lower there. Nor was it tried on the sites of the Ta or inside that, where it may lie lower. Relaxations ran to 0.015 eV/Å, looser than the program's default, on 4 k-points with a Gaussian smearing of 0.25 eV. Each energy is a single point on 23 k-points, at a smearing of 0.15 eV, with a search for lower electronic states, extrapolated to no smearing. In those the program solves a few k-points and interpolates to the rest, which isn't its default, and the search's trials take a coarser mesh. The other cells' meshes are about as dense. The other methods are such single points on r²SCAN's lowest structures, scaled to their own volume of CoSi2: PBEsol (390 eV, lengths × 0.9993) and RPBE (390 eV, lengths × 1.0144). Neighbours are an element's atoms up to 1.25 times as far as its nearest. A segregation energy is a form's energy less that of the guest's lowest form in the perfect crystal, so a negative one means that the interface binds it. Whether the guest would dissolve or precipitate isn't tested.", "known_errors": "In our tests on 6 cases at interfaces, twice the area moved the lowest segregation energy by 0.04 eV on average (8% of the mean size, and at most 0.11 eV), and the change in the work of separation by 0.07 eV on average (8% of the mean size, and at most 0.18 eV). Harder searches on other potentials found a form over 0.05 eV lower, in the bulk or at the interface, in none of 20 random cases, and on the faces in 4 of 20. None of those tests had a compound wire or SiO2. ", "lab_check": "Too few measurements could be compared to pass or fail our segregation energies at interfaces. Against the only one, a loosely measured enthalpy at Al's interface with Al₂O₃, r²SCAN bound the guest too weakly, by 57% of the measured size.", "clean_interface": {"method": "r²SCAN", "surface_cells_of_wire_and_partner": [5, 8], "angle_between_their_shortest_lattice_vectors_deg": 24.7, "wire_strain_percent": 0, "partner_principal_strains_percent": [0.5, -1.5], "wire_thickness_A": 12.5, "partner_thickness_A": 9.2, "wire_atoms_in_a_full_layer": 30, "wire_atoms_added_at_the_interface": 0, "wires_outer_layers": [{"atoms": 30, "spacing_from_the_partners_first_layer_A": 2.74}], "pairs_across_the_interface": {"Co-Ta": {"shortest_A": 2.75, "within_3.55_A": {"pairs_per_nm2": 21.3, "mean_A": 3.1}}, "Si-Ta": {"shortest_A": 2.46, "within_3.37_A": {"pairs_per_nm2": 26.2, "mean_A": 2.78}}}, "a_layer_of_the_wire": "It has 3 planes, over which its values are means. The outermost plane is 2.08 Å from the partner's first layer.", "work_of_separation_J_m2": 3.91, "work_of_parting_one_layer_within_the_wire_J_m2": 3.05, "found_by": "learned potentials' searches over translations and the number of the wire's formula units, with the lowest forms relaxed in r²SCAN. The orientation and termination were chosen, and the interface was kept sharp."}, "in_the_perfect_crystal": [{"form": "in place of Si", "r²SCAN": {"site_without_the_guest": {"neighbours": "4 Co at a mean 2.30 Å and 6 Si at a mean 2.66 Å", "Voronoi_volume_A3": 13.5}, "guest_to_neighbours_A": {"Co": [2.4, 2.4, 2.4, 2.4], "Si": [2.75, 2.75, 2.75, 2.75, 2.75, 2.75]}, "guest_Voronoi_volume_A3": 15.0, "largest_move_of_the_host_A": 0.1, "guest_Bader_charge_e": 0.32}}], "at_the_interface": [{"form": "in place of Si, 1.0 Å from the plane", "such_places_per_nm2": 1.63, "r²SCAN": {"site_without_the_guest": {"neighbours": "3 Co at a mean 2.30 Å, 4 Ta at a mean 2.81 Å and 3 Si at a mean 2.65 Å", "Voronoi_volume_A3": 13.5}, "guest_to_neighbours_A": {"Co": [2.36, 2.45, 2.48], "Ta": [2.64, 2.74, 2.99, 3.08], "Si": [2.72, 2.77, 2.91, 3.29, 3.38]}, "guest_Voronoi_volume_A3": 15.3, "largest_move_of_the_host_A": 0.18, "guest_Bader_charge_e": -0.31, "segregation_energy_eV": 0.05}}, {"form": "in place of Si, 2.4 Å from the plane", "such_places_per_nm2": 1.63, "r²SCAN": {"site_without_the_guest": {"neighbours": "4 Co at a mean 2.33 Å and 6 Si at a mean 2.65 Å", "Voronoi_volume_A3": 13.4}, "guest_to_neighbours_A": {"Co": [2.4, 2.42, 2.43, 2.5], "Si": [2.65, 2.72, 2.75, 2.78, 2.82, 2.91]}, "guest_Voronoi_volume_A3": 15.3, "largest_move_of_the_host_A": 0.22, "guest_Bader_charge_e": 0.3, "segregation_energy_eV": 0.09}}, {"form": "in place of Si, 2.4 Å from the plane", "such_places_per_nm2": 1.63, "r²SCAN": {"site_without_the_guest": {"neighbours": "4 Co at a mean 2.34 Å and 6 Si at a mean 2.64 Å", "Voronoi_volume_A3": 13.3}, "guest_to_neighbours_A": {"Co": [2.39, 2.42, 2.44, 2.51], "Si": [2.66, 2.73, 2.75, 2.76, 2.83, 2.85]}, "guest_Voronoi_volume_A3": 15.2, "largest_move_of_the_host_A": 0.2, "guest_Bader_charge_e": 0.3, "segregation_energy_eV": 0.1}}, {"form": "in place of Si, 2.5 Å from the plane", "such_places_per_nm2": 1.63, "r²SCAN": {"site_without_the_guest": {"neighbours": "4 Co at a mean 2.36 Å and 6 Si at a mean 2.60 Å", "Voronoi_volume_A3": 13.1}, "guest_to_neighbours_A": {"Co": [2.42, 2.48, 2.48, 2.54], "Si": [2.64, 2.64, 2.68, 2.8, 2.82, 2.89]}, "guest_Voronoi_volume_A3": 15.3, "largest_move_of_the_host_A": 0.22, "guest_Bader_charge_e": 0.2, "segregation_energy_eV": 0.12}}, {"form": "in place of Si, 1.1 Å from the plane (the roomiest site)", "such_places_per_nm2": 1.63, "r²SCAN": {"site_without_the_guest": {"neighbours": "3 Co at a mean 2.27 Å, 3 Si at a mean 2.60 Å and 2 Ta at a mean 2.66 Å", "Voronoi_volume_A3": 13.8}, "guest_off_that_site_A": 0.45, "guest_to_neighbours_A": {"Co": [2.37, 2.42, 2.47], "Ta": [2.6, 3.02], "Si": [2.73, 2.79, 2.83]}, "guest_Voronoi_volume_A3": 16.7, "largest_move_of_the_host_A": 0.48, "guest_Bader_charge_e": -0.06, "segregation_energy_eV": 0.12}}, {"form": "in place of Si, 1.0 Å from the plane", "such_places_per_nm2": 1.63, "r²SCAN": {"site_without_the_guest": {"neighbours": "3 Co at a mean 2.27 Å, 3 Si at a mean 2.59 Å and 3 Ta at a mean 2.68 Å", "Voronoi_volume_A3": 13.1}, "guest_to_neighbours_A": {"Co": [2.38, 2.38, 2.46], "Ta": [2.69, 2.74, 2.87], "Si": [2.72, 2.77, 2.79]}, "guest_Voronoi_volume_A3": 15.4, "largest_move_of_the_host_A": 0.24, "guest_Bader_charge_e": -0.33, "segregation_energy_eV": 0.31}}, {"form": "in place of Si, 2.4 Å from the plane (the tightest site)", "such_places_per_nm2": 1.63, "r²SCAN": {"site_without_the_guest": {"neighbours": "4 Co at a mean 2.26 Å and 5 Si at a mean 2.55 Å", "Voronoi_volume_A3": 12.5}, "guest_to_neighbours_A": {"Co": [2.38, 2.39, 2.45, 2.46], "Si": [2.67, 2.71, 2.71, 2.71, 2.73, 2.97]}, "guest_Voronoi_volume_A3": 14.9, "largest_move_of_the_host_A": 0.3, "guest_Bader_charge_e": 0.28, "segregation_energy_eV": 0.42}}], "lowest_form": {"segregation_energy_eV": {"r²SCAN": 0.05, "PBEsol": -0.05, "RPBE": -0.01}, "agreement": "In r²SCAN, PBEsol and RPBE the value is within 0.05 eV of zero."}, "cohesion": {"method": "The cell is parted between its two materials by 13 Å of vacuum, with a dipole correction, and relaxed. The change in the work of separation is the guest's energy on the faces less that in its lowest form at the interface (Rice and Wang's measure), so a positive one strengthens it and a negative one embrittles it. This is ideal brittle parting, with no plasticity, and it matters only as far as the guest gathers there. r²SCAN relaxed 2 of the potential's forms on the faces. The two materials stay joined at the cell's second interface.", "lab_check": "This sort missed its lab check, of the sign of a guest's effect on adhesion. With the guest in the lowest form that counted on either face, r²SCAN (in some cases r²SCAN+rVV10) had the right sign in 12 of 13 cases where it lowers a measured adhesion, and in 6 of 11 where it raises one (3 of 11 before we found values on oxides' faces unsound, and stopped counting them). With the guest kept on the wire's face those were 9 of 13 and 9 of 11. Most of the measurements are loose, and a bare face can be far more reactive than a real one.", "with_the_guest_on_the_face_of_the_wire": {"form": "in place of Si, 0.6 Å beyond the outermost plane of the face of CoSi2", "r²SCAN": {"site_without_the_guest": {"neighbours": "3 Co at a mean 2.27 Å and 3 Si at a mean 2.60 Å"}, "guest_off_that_site_A": 0.56, "guest_to_neighbours_A": {"Co": [2.5, 2.5, 2.51], "Si": [2.92, 2.96, 2.97]}, "largest_move_of_the_host_A": 0.04, "guest_Bader_charge_e": 0.25, "change_in_work_function_eV": -0.16, "segregation_energy_eV": -2.42}, "change_in_work_of_separation_eV_per_guest": {"r²SCAN": -2.47, "PBEsol": -2.24, "RPBE": -2.25}, "at_this_coverage": {"r²SCAN": {"J_m2": -0.32, "percent_of_the_clean_work": -8.3}}, "agreement": "The methods agree on the sign. In r²SCAN, PBEsol and RPBE it lowers the work of separation of the interface. They span 0.23 eV, or 9% of the largest."}, "with_the_guest_on_the_face_of_the_other_material": {"form": "2.1 Å beyond the outermost plane of the face of Ta, with one Si site left empty on the other face", "r²SCAN": {"site_without_the_guest": {"neighbours": "3 Co at a mean 2.27 Å and 3 Si at a mean 2.60 Å"}, "guest_to_neighbours_A": {"Ta": [2.76, 2.76, 3.12, 3.13]}, "largest_move_of_the_host_A": 0.13, "guest_Bader_charge_e": -0.7, "change_in_work_function_eV": 0.05, "segregation_energy_eV": -2.21}, "change_in_work_of_separation_eV_per_guest": {"r²SCAN": -2.26, "PBEsol": -1.73, "RPBE": -2.24}, "at_this_coverage": {"r²SCAN": {"J_m2": -0.3, "percent_of_the_clean_work": -7.6}}, "agreement": "The methods agree on the sign. In r²SCAN, PBEsol and RPBE it lowers the work of this parting, which isn't the easiest. They span 0.53 eV, or 23% of the largest."}, "notes_on_the_results": {"doubts": ["The clean CoSi2 parts more easily within itself, so this isn't where the joint would break, and its own atoms may also gain by staying on the other face."]}}, "structure": {"about": "The lowest form at the interface, relaxed in r²SCAN, in Å, from the guest outwards. The interface is normal to z.", "cell": [[-7.517, 6.51, 0.0], [-11.276, -6.51, 0.0], [-0.964, 0.366, 21.66]], "atoms": "Sb 0.00 0.00 0.00; Co 1.61 1.05 -1.38; Co -0.24 -2.36 -0.61; Co -2.17 1.07 -0.53; Ta -1.49 -0.76 2.04; Si -0.35 2.22 -1.54; Ta 1.62 1.00 1.98; Si 1.75 -1.25 -1.74; Si -2.06 -1.19 -1.68; Ta 1.21 -1.91 1.96; Ta -1.09 2.11 1.96; Si 3.28 0.14 -0.26; Si 1.74 2.89 -0.23; Si -1.99 0.96 -3.02; Si 1.79 -3.36 -0.09; Si -0.08 -2.31 -3.07; Si -3.91 -0.36 -0.22; Si -2.09 3.35 -0.06; Si -2.38 -3.16 -0.25; Si 1.93 0.90 -3.48; Co 3.57 -2.11 -0.67; Co -0.04 1.99 -3.72; Co -0.09 4.24 -0.59; Ta 0.05 0.11 4.31; Ta -1.56 -3.62 2.04; Co -1.88 -1.19 -3.92; Ta -3.98 0.58 2.05; Si 3.67 2.13 -1.63; Co 1.81 -1.27 -3.98; Ta 4.09 -0.36 2.02; Ta 1.67 3.85 2.04; Si -0.13 -4.43 -1.55; Si -3.92 2.12 -1.52; Si -0.05 -0.15 -4.75; Co -4.09 -2.26 -1.26; Ta -4.09 -2.29 1.86; Ta -0.18 -2.73 4.32; Ta 2.64 -1.12 4.31; Ta -2.53 1.33 4.34; Si -0.07 4.24 -3.01; Ta 0.27 2.96 4.32; Ta 4.21 2.51 1.89; Ta 3.77 -3.15 1.95; Si 3.68 -2.27 -3.07; Ta -2.79 -1.53 4.32; Ta -0.91 4.97 1.94; Ta 2.89 1.75 4.31; Co 5.42 0.98 -0.54; Si -3.71 -2.35 -3.40; Co 3.53 4.28 -0.48; Co -3.83 2.05 -3.78; Co 3.77 2.08 -3.91; Co -2.07 -5.40 -0.69; Si 5.50 -1.13 -1.52; Si 1.74 5.35 -1.50; Si -1.93 3.13 -4.55; Co -5.74 0.98 -0.60; Si 1.81 3.15 -4.60; Co -0.05 -4.47 -3.80; Si -3.84 -0.11 -4.59; Si 3.76 -0.17 -4.70; Si 1.81 -3.43 -4.66; Si -1.90 -3.43 -4.69; Si -3.96 -4.50 -1.66; Si -5.99 -1.11 -1.47; Si 3.65 4.22 -3.01; Si -0.06 2.04 -6.05; Si 5.55 0.95 -3.06; Ta -2.31 4.17 4.32; Si 5.61 3.25 -0.08; Si -5.71 0.96 -3.00; Si -1.91 -1.25 -6.19; Si -1.97 -5.53 -3.05; Si 1.83 -1.24 -6.26; Co 1.81 5.30 -3.77; Ta -1.35 -0.70 6.63; Ta 1.44 0.92 6.61; Ta -3.02 -4.38 4.29; Co 5.59 -1.21 -3.79; Co -5.69 -1.27 -3.69; Ta -5.38 -0.30 4.31; Ta -1.87 -6.40 1.94; Ta 5.47 0.53 4.29; Ta 1.23 -1.92 6.61; Ta 3.12 4.59 4.32; Ta -6.55 1.69 1.94; Ta -6.71 -1.18 1.91; Co -0.06 -0.09 -7.08; Ta -1.13 2.14 6.67; Co -3.84 -4.52 -3.94; Ta -5.13 2.54 4.32; Ta 6.83 1.40 1.89; Ta 0.51 5.80 4.31; Si 7.43 -0.10 -0.10; Si -3.85 2.06 -6.09; Si 3.73 2.00 -6.19; Si -0.04 -4.45 -6.13; Ta -1.59 -3.55 6.61; Ta -5.59 -3.14 4.25; Si -2.04 0.99 -7.37; Si -7.73 0.07 -0.07; Co 1.77 3.07 -6.88; Ta -3.95 0.52 6.64; Ta 4.05 -0.29 6.61; Co -1.91 3.16 -6.82; Ta 1.69 3.77 6.64; Co -3.87 -0.18 -6.87; Co 3.73 -0.15 -7.00; Si 5.60 3.11 -4.73; Co 1.83 -3.41 -6.99; Co -1.91 -3.41 -7.00; Si 1.89 0.93 -7.76; Si -0.03 -2.33 -7.77; Ta -4.21 -2.34 6.60; Si 1.79 5.31 -6.08; Ta 4.29 2.56 6.61; Ta -3.70 3.37 6.63; Ta -0.90 4.98 6.62; Si 5.61 -1.20 -6.12; Si -5.70 -1.22 -6.04; Si -3.81 -4.49 -6.23; Si -0.02 4.19 -7.71; Si 7.45 -0.16 -4.65; Si -7.57 -0.13 -4.54; Si 3.75 -2.35 -7.72; Si -3.75 -2.32 -7.76; Ta -0.01 0.17 8.99; Ta -7.95 0.91 4.32; Si 3.61 4.24 -7.37; Si 0.24 -0.25 -9.29; Ta -0.17 -2.71 8.97; Ta -2.75 -1.59 8.86; Ta 2.67 -1.11 8.97; Ta -6.54 1.72 6.62; Ta 2.89 1.67 8.86; Ta 0.36 2.99 9.02; Ta -2.64 1.28 9.05; Co 5.58 3.16 -7.08; Ta -6.77 -1.11 6.65; Si -5.66 0.94 -7.71; Ta 6.87 1.33 6.60; Si 5.61 0.93 -7.77; Co -1.67 0.88 -9.49; Si -1.89 -5.61 -7.72; Si -1.78 3.13 -9.10; Si 1.89 3.03 -9.14; Si -3.75 -0.22 -9.14; Si 3.79 -0.21 -9.26; Si 1.90 -3.48 -9.24; Si -1.85 -3.46 -9.26; Ta -2.27 4.10 9.01; Co -7.54 -0.10 -6.82; Co 7.47 -0.15 -6.98; Ta -2.97 -4.37 8.97; Co -0.01 -2.35 -10.16; Ta -5.28 -0.26 9.02; Co 2.00 0.87 -10.27; Ta 5.47 0.55 8.97; Ta 3.00 4.53 9.05; Ta -5.16 2.61 8.88; Ta 0.48 5.86 8.88; Si -1.85 -1.01 -10.53; Si -0.09 1.89 -10.68; Si 1.98 -1.44 -10.68; Co 0.11 4.17 -10.21; Ta -5.65 -3.08 8.99; Co 3.84 -2.49 -10.08; Co 3.97 4.14 -9.49; Co -3.64 -2.39 -10.27; Si -3.39 1.78 -10.50; Si 5.88 3.00 -9.29; Si 3.79 2.25 -10.53; Ta -9.34 0.11 6.63; Si -0.02 -4.52 -10.66; Co -5.53 0.91 -10.21; Co 5.63 0.91 -10.16; Co -1.80 -5.75 -10.08; Si -7.42 -0.13 -9.10; Si 2.25 5.03 -10.50; Si 7.54 -0.23 -9.24; Ta -7.90 0.85 9.01; Si 5.62 -1.26 -10.66; Si -5.73 -1.36 -10.68; Si -3.66 -4.69 -10.68"}, "run_times": ["relaxations with the learned potential PET-MAD, which propose the guest's sites, 3 runs (96 to 184 atoms): 59 to 576 s each on 16 vCPUs (AMD EPYC, Intel Xeon).", "r²SCAN relaxation, 2 runs (96 atoms): 70 to 274 s each on 8 vCPUs (AMD EPYC, Intel Xeon).", "r²SCAN single point, with a search for lower electronic states, in the DFT code, 2 runs (96 atoms): 396 to 477 s each on 8 vCPUs (AMD EPYC).", "PBEsol stresses of the perfect crystal, for its lattice, in the DFT code (3 atoms): 6 s on 16 vCPUs (AMD EPYC).", "PBEsol single point, with a search for lower electronic states, in the DFT code, 2 runs (96 atoms): 176 to 324 s each on 8 vCPUs (AMD EPYC, Intel Xeon).", "RPBE stresses of the perfect crystal, for its lattice, in the DFT code (3 atoms): 6 s on 16 vCPUs (AMD EPYC).", "RPBE single point, with a search for lower electronic states, in the DFT code, 2 runs (96 atoms): 163 to 183 s each on 8 vCPUs (AMD EPYC).", "r²SCAN relaxation, 12 runs (184 atoms): 342 to 1,760 s each on 16 vCPUs (AMD EPYC, AMD EPYC 9755, Intel Xeon).", "r²SCAN single point, with a search for lower electronic states, in the DFT code, 8 runs (184 atoms): 1,668 to 5,146 s each on 16 vCPUs (AMD EPYC, AMD EPYC 9755, Intel Xeon, Intel Xeon 6975P-C).", "PBEsol single point, with a search for lower electronic states, in the DFT code (184 atoms): 792 s on 16 vCPUs (AMD EPYC).", "PBEsol single point, with a search for lower electronic states, in the DFT code, 2 runs (184 atoms): 32 to 48 s each on one H200.", "RPBE single point, with a search for lower electronic states, in the DFT code (184 atoms): 694 s on 16 vCPUs (AMD EPYC).", "RPBE single point, with a search for lower electronic states, in the DFT code, 2 runs (184 atoms): 38 to 48 s each on one H200.", "r²SCAN relaxation (184 atoms): 28 s on one H200.", "r²SCAN relaxation (184 atoms): 38 s on one H100.", "r²SCAN single point, with a search for lower electronic states, in the DFT code (184 atoms): 106 s on one H200.", "r²SCAN single point, with a search for lower electronic states, in the DFT code, 2 runs (184 atoms): 116 to 186 s each on one H100.", "PBEsol single point, with a search for lower electronic states, in the DFT code, 2 runs (184 atoms): 49 to 71 s each on one H100.", "RPBE single point, with a search for lower electronic states, in the DFT code, 2 runs (184 atoms): 47 to 48 s each on one H100."]}